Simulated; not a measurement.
{"formula": "SrMg2Zn2", "space_group": "C2/m", "property": "Bader charges", "method": {"name": "r²SCAN, with Bader's analysis of the density", "program": "our DFT code", "known_error": "In our tests on over 100 crystals, our DFT code's and VASP's mean charges of an element differed by 0.01 e in the median, and by about 0.3 e at most, in perchlorates, where our DFT code's match a calculation with all the electrons."}, "notes": ["A Bader charge is not an oxidation state: in a salt it's usually smaller, and in an alloy it also counts how the atoms share the space.", "Our own script averages the atoms' charges, and gives any maximum of the density on a bond between two like atoms of a non-metal or metalloid to those atoms.", "Electrons between the atoms, as in an electride, count as an atom's unless the density has a maximum there."], "caution": "The crystal's structure or ground state is in some doubt; see the notes after the results.", "structure": {"cell": {"a": 11.294, "b": 4.353, "c": 5.298, "beta": 105.69}, "sites": [["Sr", "2a", 0, 0, 0], ["Mg", "4i", 0.3424, 0, 0.4278], ["Zn", "4i", 0.269, 0, 0.886]], "relaxed_in": "r²SCAN", "starting_structure": "a calculated one from the Alexandria database"}, "values": {"mean_charges_e": {"Sr": 1.33, "Mg": 0.95, "Zn": -1.61}, "mean_basin_volumes_Å3": {"Sr": 22.4, "Mg": 16.6, "Zn": 34.9}}, "ground_state": {"method": "r²SCAN", "program": "our DFT code", "energy_above_hull_meV_per_atom": 28, "magnetic_order": "none"}, "notes_on_the_results": {"notes": ["The remaining notes are on the crystal's structure and ground state.", "The crystal lies 28 meV per atom above another structure of this formula, one from OQMD in space group I4/mmm."]}, "run_times": {"this_property": ["Our DFT code, r²SCAN single point with Bader charges (5 atoms, 768 k-points): 38 s on 4 vCPUs (Intel Xeon)."]}}